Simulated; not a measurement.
{"formula": "Ba3W2O9", "space_group": "R-3c", "property": "band gap", "method": {"name": "HSE06, without phonons or spin–orbit coupling, but for the values that name the coupling", "program": "dft", "known_error": "In our tests on 35 oxides of early transition metals to which it gave over 4 eV, HSE06's gap was always wider than the measured one, mostly an edge of absorption, by 1.0 eV on average."}, "notes": ["HSE06's band edges were sought on its k-mesh, at points where the ground state's bands lie at or near their edges, and where its own levels pointed to a narrower gap. So a place that symmetry doesn't fix is usually taken from those bands, and is only rough.", "The change that spin–orbit coupling makes to the gap is from HSE06 made self-consistent with it.", "Coordinates of k are in the reciprocal axes of the conventional cell."], "structure": {"cell": {"a": 10.159, "c": 13.996}, "sites": [["Ba", "18e", 0.3291, 0, 0.25], ["W", "12c", 0, 0, 0.145], ["O", "18e", 0.8549, 0, 0.25], ["O", "36f", -0.0014, 0.1604, 0.0896]], "relaxed_in": "r²SCAN", "starting_structure": "a measured one from the Crystallography Open Database"}, "values": {"band_gap_eV": 5.03, "gap_type": "indirect", "valence_top_at": "Γ", "conduction_bottom_at": "near k = (0.26, 0.26, 0)", "least_direct_gap_eV": 5.08, "least_direct_gap_at": "near k = (0.22, 0.09, 0.04)", "band_gap_with_spin_orbit_eV": 4.98, "least_direct_gap_with_spin_orbit_eV": 5.03}, "ground_state": {"method": "r²SCAN", "program": "dft", "energy_above_hull_meV_per_atom": 0, "band_gap_eV": 3.93, "band_gap_with_spin_orbit_eV": 3.88, "magnetic_order": "none"}, "run_times": {"this_property": ["HSE06 single point with band energies (28 atoms, 3×3×3 k-mesh, bands at 2 k-points): 1.8 min on 16 vCPUs (AMD EPYC).", "HSE06+SOC single point with band energies (28 atoms, 3×3×3 k-mesh, bands at 2 k-points): 12 min on 16 vCPUs (Intel Xeon).", "Together these used 3.8 vCPU-hours."]}}